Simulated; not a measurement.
{"formula": "ZrTiNb", "space_group": "C2/m", "property": "electric field gradients and quadrupole couplings", "method": {"name": "r²SCAN", "program": "dft", "known_error": "In our tests on 74 crystals, 83 quadrupole couplings of various elements lay typically 10% from the measured ones, and within 25% four times in five, though small ones can be far off."}, "notes": ["The gradients are for atoms at rest. Vzz is the tensor's principal value of largest size. A coupling is the size of eQVzz/h, for the isotope's tabulated quadrupole moment Q (Stone, IAEA, INDC(NDS)-0833, 2021)."], "caution": "Some of these results are doubtful; see the notes after them.", "values": {"sites": {"Zr": {"Vzz_1e21_V_per_m2": 0.73, "asymmetry": 0.14, "isotope": "91Zr", "quadrupole_coupling_size_MHz": 3.09, "highest_NQR_line_MHz": 0.923}, "Ti": {"Vzz_1e21_V_per_m2": 2.14, "asymmetry": 0.07, "isotope": "49Ti", "quadrupole_coupling_size_MHz": 12.8, "highest_NQR_line_MHz": 2.74}, "Nb": {"Vzz_1e21_V_per_m2": 7.01, "asymmetry": 0.16, "Vzz_axis": "towards a neighbouring Zr", "isotope": "93Nb", "quadrupole_coupling_size_MHz": 54.2, "highest_NQR_line_MHz": 9.02}}}, "structure": {"cell": {"a": 10.444, "b": 3.365, "c": 7.019, "beta": 107.89}, "sites": [["Zr", "4i", 0.1659, 0, 0.1062], ["Ti", "4i", 0.1455, 0, 0.5407], ["Nb", "4i", 0.4734, 0, 0.2511]], "relaxed_in": "r²SCAN", "starting_structure": "a calculated one from the Alexandria database"}, "ground_state": {"method": "r²SCAN", "program": "dft", "energy_above_hull_meV_per_atom": 90, "magnetic_order": "none"}, "notes_on_the_results": {"notes": ["By Löwdin's projections, Nb's d orbitals hold 4.55 electrons, and dxy + dx²−y² − (dxz + dyz)/2 − dz² is +0.02, with z along the axis of Vzz. These counts move charge from anions to cations, so they compare only between sites with like neighbours, and to about 0.03 electron. A positive imbalance makes Vzz more positive, but uneven p orbitals, which aren't counted, often outweigh it.", "At Zr and Ti, a coarser mesh of k-points may change the gradient by up to a quarter, or by 0.04 × 10²¹ V/m² where it is small."]}, "run_times": {"this_property": ["r²SCAN single point with electric field gradients, 2 runs (6 atoms): 14 s (1,600 k-points) and 31 s (3,840 k-points) on 16 vCPUs (AMD EPYC).", "r²SCAN single point (6 atoms, 800 k-points): 26 s on 4 vCPUs (AMD EPYC).", "Together these used 14 vCPU-minutes."]}}